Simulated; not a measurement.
{"formula": "ZnAl2Te4", "space_group": "P-42m", "property": "piezoelectric response", "method": {"name": "r²SCAN+rVV10, from the Berry phases and stresses of strained cells, the Born charges and the vibrations at Γ, at 0 K, with the response to a field in r²SCAN", "program": "dft", "known_error": "In our tests of r²SCAN on three crystals like wurtzite, d₃₃ was 2 to 20% from the measured one, and a soft crystal's coefficients, or those whose electrons' and atoms' parts largely cancel, can be much further off."}, "notes": ["The coefficients are the independent ones of one domain, in Voigt's notation, with x along a and y in the plane of a and b. e is for a held strain, and d for a free crystal. Both change sign in the inverted crystal.", "The values leave out spin–orbit coupling.", "The remaining notes are on the crystal's structure and ground state.", "The gap in r²SCAN+rVV10 is typically 20 to 30% too narrow, by our tests.", "With spin–orbit coupling a gap in r²SCAN+rVV10 is usually too narrow, so it needn't be nearer the real one than the gap without."], "caution": "Some of these results are doubtful; see the notes after them.", "values": {"largest_longitudinal_e_C_per_m2": 0.08, "largest_longitudinal_d_pC_per_N": 1.2, "largest_shear_d_pC_per_N": 2.2, "size_of_hydrostatic_d_pC_per_N": 0.0, "largest_longitudinal_g_mV_m_per_N": 14.1, "largest_thickness_coupling_k2_percent": 0.1, "largest_shear_thickness_coupling_k2_percent": 0.2, "largest_clamped_film_e31f_C_per_m2": 0.07, "largest_harvesting_figure_GPa": 0.06, "e_C_per_m2": {"e14": 0.07, "e36": 0.07}, "d_pC_per_N": {"d14": 2.2, "d36": 2.0}, "elastic_constants_GPa": {"C11": 60.9, "C12": 35.6, "C13": 29.0, "C33": 60.8, "C44": 30.8, "C66": 36.6}}, "structure": {"cell": {"a": 5.91, "c": 6.054}, "sites": [["Zn", "1a", 0, 0, 0], ["Al", "2f", 0.5, 0, 0.5], ["Te", "4n", 0.2668, 0.2668, 0.235]], "relaxed_in": "r²SCAN+rVV10", "starting_structure": "a calculated one from the Alexandria database"}, "ground_state": {"method": "r²SCAN+rVV10", "program": "dft", "energy_above_hull_meV_per_atom": 6, "magnetic_order": "none"}, "notes_on_the_results": {"notes": ["The longitudinal e is largest in size along (x, y, z) = (0.58, 0.58, 0.58), at +0.08 C/m². Of that, −0.55 comes from the electrons with the atoms held, and +0.63 from the atoms' shifts, to which the vibration at 269 cm⁻¹ (84% Al and 16% Te, by kinetic energy) gives +0.33.", "A plate's most nearly longitudinal thickness vibration has a coupling k² of up to 0.1%, with the plate's normal along (x, y, z) = (0.56, 0.56, 0.60). Along it, the static permittivity with the cell held is 9.9, and the stiffness against stretching is 84 GPa. A shear thickness vibration's k² is up to 0.2%, with the normal along the lattice's [110]. Its motion is along (x, y, z) = (0.00, 0.00, 1.00), with an e of 0.07 C/m² in size and a stiffness at zero field of 30.8 GPa. The static permittivity along that normal is 9.8.", "In a film that its substrate holds in the plane, the transverse coefficient e₃₁,f, which is the charge on its faces for a stretch in the plane, is up to 0.07 C/m² in size, with the film's normal along c. With that normal, e₃₁,f is −0.07 C/m² for a stretch along (x, y, z) = (0.71, −0.71, 0.00), against +0.07 for one across that. Of the −0.07, +0.45 comes from the electrons with the atoms held, and −0.52 from the atoms' shifts, to which the vibration at 160 cm⁻¹ (62% Zn and 38% Te, by kinetic energy) gives −0.27. The harvesting figure e₃₁,f²/ε is up to 0.06 GPa, with the normal along c, where the film's relative permittivity is 10.0.", "In size, the largest longitudinal d is 1.2 pC/N, along (x, y, z) = (0.58, 0.58, 0.58). The largest voltage coefficient g of a plate with electrodes on its faces, which is d over the free crystal's permittivity, both along its normal, is 14.1 mV m/N, along (x, y, z) = (0.58, 0.58, 0.57). The largest shear coefficient of any cut is 2.2 pC/N in size, with the field along a, and the shear in the plane normal to the field. The crystal isn't polar, so an equal pressure on all sides gives no polarisation.", "No total e here reaches 0.1 C/m², and two programs' values can differ by 0.02 C/m², so e and the figures that follow from it are rough.", "The remaining notes are on the crystal's structure and ground state.", "The crystal lies 6 meV per atom above another structure of this formula, a measured one (COD 1537369) in space group I-4."]}, "run_times": {"this_property": ["r²SCAN+rVV10 finite-difference Γ-point phonons with their ground state (7 atoms, 5×5×5 k-mesh): 25 s on 16 vCPUs (AMD EPYC).", "r²SCAN DFPT permittivity and Born charges with their ground state (7 atoms, 5×5×5 k-mesh, further k-points of its own for the field's response): 38 s on 16 vCPUs (Intel Xeon).", "r²SCAN+rVV10 single point with Berry-phase polarisation, 5 runs (7 atoms, 6×6×6 k-mesh): 20 to 35 s each on 4 vCPUs (AMD EPYC), summing to 2.3 min.", "Together these used 26 vCPU-minutes."]}}